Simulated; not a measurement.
{"step": "Mo(C6H6)* + O* → Mo* + cyclo[CH(O)CHCHCHCHCH]*", "abbreviations": {"C6H6": "benzene, C6H6"}, "face": "Mo(110)", "about": "Part of a network of reactions for the thermal atomic layer deposition of Mo on itself. The slab was cut from the crystal at rev-vdW-DF2's lattice (a = 3.149 Å), and is 6.7 Å thick, with its lowest 50% of atoms held. In rev-vdW-DF2's tests of this slab with Cl, CO and an adatom, a finer k-mesh than the energies' moved an energy of adsorption by up to 0.03 eV (1.5%), a wider cell (where the site was the same) by 0.02 eV (0.8%), and more held layers by 0.02 eV (0.9%), where the percentages are of those energies' mean size. ", "method": "Plane-wave PAW DFT in our DFT code. rev-vdW-DF2 made the structures and vibrations, from starts that learned potentials proposed, and r²SCAN+rVV10, optB88-vdW and RPBE are single points on those structures. optB88-vdW is close kin to rev-vdW-DF2, so their agreement shows little, and RPBE has no dispersion, so it binds large fragments too weakly. A star marks what is adsorbed. Each fragment is alone in its cell on a clean face, where a film that grows is crowded and rough. Energies are electronic, with no zero-point energy unless they say so. The slab is Mo64, with its lowest 32 atoms held, in a cell of 1.12 nm² by 25 Å, with a dipole correction. Its k-mesh is 2×2 shifted for structures and 3×3 for energies, which are extrapolated from a Gaussian smearing of 0.2 eV. Each energy had a search for lower electronic states. rev-vdW-DF2's also tested for a magnet, and the other methods have spin only where it found one. Wavenumbers are with the slab held still, so by the reduced mass the stretch of a bond to one of its atoms is too low, by up to about half where that atom is much the lighter. Reactants and products are each at their lowest found, and apart, from runs that aren't among those timed here. Atoms count as bonded within 1.22 times the sum of their covalent radii plus 0.1 Å, and hollows of different stacking aren't told apart.", "search": "The learned potential PET-MAD began 64 scans, and refined the lowest. Another learned potential climbed from 32 copies of the lowest tops. A second search began from a low pose of Mo(C6H6)* that DFT had relaxed. DFT tried 3 of the lowest paths, and a lower one may exist. Moves between sites and conformers are taken to be faster than the step. One calculator jumped between all these structures, which is the likely cause of any warning on its trajectory's energy.", "known_errors": ["Against 15 barriers of small molecules on Ru, Rh, Ir and NiAl, derived from measurements (three are those of functionals that match molecular beams, one of them RPBE), the mean absolute error was 0.41 eV (46% of the mean size) in rev-vdW-DF2, 0.50 (55%) in r²SCAN+rVV10, 0.35 (39%) in optB88-vdW and 0.16 (18%) in RPBE. On average rev-vdW-DF2 put the 7 from the gas 0.56 eV (77%) too low, the 5 splittings on the surface 0.29 eV (31%) too low and the 3 recombinations 0.28 eV (22%) too high. In rev-vdW-DF2, 29 differences between them of over 0.2 eV (0.87 on average) were 58% off, and 86% had the right sign. So rev-vdW-DF2 missed our pass mark (0.2 eV and 25%, with differences under 50% off and 85% right in sign). RPBE met it. Trends between faces are barely tested. No measured case had a halogen, a precursor or a large ligand, or was on Mo or a silicide.", "In all 26 whole reactions that were checked against tabulated enthalpies (of metal halides, carbonyls and RuO₄), all four methods put the way from the gaseous precursor to the film too far uphill, by a mean 1.6 to 1.9 eV a molecule (47% to 57% of the mean size). Their spread doesn't show this error, and how it's shared among the steps is unknown.", "A random 162 steps were searched again on PET-MAD alone, about three times as hard and from another seed. In rev-vdW-DF2 its top was over 0.1 eV lower (about 14% of a typical barrier) in 24, and that much higher in 11. Only 10 of the lower ones were converged saddles that lead to the products, and those were at most 0.5 eV lower.", "As a test of the program alone, VASP made r²SCAN+rVV10 single points on the same structures for 1099 steps of smaller fragments without spin. Its barriers differed from our DFT code's by a mean 0.004 eV (0.6% of their mean size), and by at most 0.03."], "outcome": "On the lowest proposed path DFT couldn't converge this step's saddle, so the barrier is only an estimate, which may be too high or too low. The top is no stationary point: DFT relaxed it with its reacting coordinates held where PET-MAD's path was highest, and with springs on any other bond within the adsorbate that was about to part. ", "reaction_energy_eV": {"rev-vdW-DF2": 1.88, "r²SCAN+rVV10": 1.97, "optB88-vdW": 1.87, "RPBE": 1.82, "range": "0.15 eV, 8% of their mean size (0.10 eV without RPBE)", "signs": "agree"}, "in_rev-vdW-DF2": {"apart": {"Mo(C6H6)*": "Mo to 4 Mo; C to 1 Mo (×3); C to 3 Mo; C to 2 Mo (×2)", "O*": "O to 3 Mo", "Mo*": "Mo to 4 Mo", "cyclo[CH(O)CHCHCHCHCH]*": "O to 2 Mo; C to 2 Mo (×3); C to 1 Mo (×2)"}, "at_the_top": {"bonds_to_the_slab_Å": {"Mo1–Mo(s)": [2.38, 2.42, 2.74, 2.88], "C2–Mo(s)": [2.43], "C4–Mo(s)": [2.42, 2.48], "C6–Mo(s)": [2.22], "C8–Mo(s)": [2.47], "C10–Mo(s)": [2.36, 2.51], "C12–Mo(s)": [2.24], "O14–Mo(s)": [2.03, 2.05, 2.11]}, "own_bonds_Å": {"C2–C4": 1.48, "C4–C6": 1.45, "C6–C8": 1.46, "C8–C10": 1.5, "C2–C12": 1.42, "C10–C12": 1.46}, "bader_charge_e": -2.13, "bader_charges_e": {"Mo1": -0.17, "C2": -0.19, "C4": -0.27, "C6": -0.19, "C8": -0.12, "C10": -0.24, "C12": -0.16, "O14": -1.06}, "work_function_eV": {"clean": 4.84, "with_it": 3.97}, "d_band_centre_of_the_bonded_atoms_when_clean_eV": -0.21, "largest_move_of_a_slab_atom_Å": 0.21, "wavenumbers_cm-1": "63i 61 114 132 150 213 231 282 311 341 374 454 485 516 538 563 600 665 685 760 792 815 832 885 889 946 1003 1066 1104 1153 1243 1267 1309 1335 1349 1397 2915 2977 3018 3042 3099 3099"}}, "notes_on_the_results": {"doubts": ["Mo(C6H6)* has a ring that lies on the slab, and holds its Mo by only one carbon, so it's well on the way to splitting."]}, "run_times": ["a search for a fragment's poses with the learned potential PET-MAD (77 atoms): 190 s on 16 vCPUs (AMD EPYC).", "a search for a step's saddles with the learned potential PET-MAD, 2 runs (78 atoms): 2,679 to 3,376 s each on 16 vCPUs (AMD EPYC, Intel Xeon).", "rev-vdW-DF2 search for a saddle and its ends in our DFT code, with the learned potential PET-MAD choosing the steps, 2 runs (78 atoms): 3,029 to 3,822 s each on 16 vCPUs (AMD EPYC, Intel Xeon).", "rev-vdW-DF2 relaxation of a slab in our DFT code (64 atoms): 29 s on 16 vCPUs (AMD EPYC).", "rev-vdW-DF2 single point on a slab in our DFT code, with a search for lower electronic states, 3 runs (64 to 78 atoms): 20 to 362 s each on 16 vCPUs (AMD EPYC).", "r²SCAN+rVV10 single point on a slab in our DFT code, with a search for lower electronic states, 2 runs (64 to 78 atoms): 166 to 212 s each on 16 vCPUs (AMD EPYC).", "optB88-vdW single point on a slab in our DFT code, with a search for lower electronic states, 2 runs (64 to 78 atoms): 41 to 82 s each on 16 vCPUs (AMD EPYC).", "RPBE single point on a slab in our DFT code, with a search for lower electronic states, 2 runs (64 to 78 atoms): 45 to 63 s each on 16 vCPUs (AMD EPYC).", "searches for saddles and their ends with a learned potential, and not DFT (78 atoms): 16 s on one shared H100.", "rev-vdW-DF2 force constants of an adsorbate by finite differences in our DFT code, 3 runs (78 atoms): 443 to 615 s each on 16 vCPUs (AMD EPYC)."]}